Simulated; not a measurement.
{"conductor": "Ag (fcc)", "space_group": "Fm-3m (225)", "shape": "a free-standing wire along [111]", "atoms_in_the_bare_cut's_repeat": "Ag19", "nominal_diameter_nm_at_r²SCAN's_lattice": 0.77, "series": ["The wires of Ag (fcc) along [111]", "Conductors' bare wires of about 0.8 nm in diameter"], "about": "The ballistic conductance counts the channels that are open along the current, with the atoms at rest. It's the most that this perfect periodic structure could pass, with ideal contacts, and isn't a resistivity: a real line conducts far less once it's longer than a mean free path, and roughness can scatter its surface's states most.", "method": "Plane-wave PAW DFT in VASP, in r²SCAN, PBEsol, RPBE and PBEsol+SOC, at 450 eV, with the datasets Ag, about 11 Å of vacuum and no dipole correction. The structure is r²SCAN's, and in PBEsol and RPBE it's scaled evenly to that method's own bulk volume, without being relaxed again. PBEsol+SOC adds spin–orbit coupling to PBEsol's converged potential, without further self-consistency. The self-consistent run, which gives the work function, has a Gaussian smearing of 0.06 eV, and k-points that span 60 Å or more. In its fixed potential we took the bands and their slopes at 25 k-points in r²SCAN, on a mesh that is 3 times as fine near the Fermi level. Our own script then continued each level linearly across its cell of that mesh, found the chemical potential at 300 K, and averaged the number of open channels over the electrons' energies. The bulk's values are calculated likewise, along the same direction. The nominal diameter and cross-section are those of a cylinder that holds the conductor's atoms at the bulk's mean volume for an atom. The excess energy is at 0 K, over as much of the bulk crystal as its atoms make. 1 fΩ m² is 10⁻¹⁵ Ω m², and one quantum is 77.5 µS.", "structure_found_by": "Of the round cuts of about this diameter through the crystal, we took the one that breaks the fewest bonds for its girth, by a count of bonds and not by DFT. It keeps r²SCAN's bulk lattice along its axis, in the shortest repeat. PBEsol relaxed all its atoms, both as cut and from a shaken start with no symmetry. The shaken one ended no lower, to within 7 meV, so r²SCAN then relaxed the other. Longer repeats and other packings weren't searched, so it needn't be the lowest form, and a real wire might reconstruct or break up. r²SCAN's relaxation has 0.1 eV of smearing, and k-points that span 40 Å or more. With those it also tried a start with parallel moments and one with mixed signs. No moment of 0.1 μB stayed that lowers the cell by 3 meV, so the final runs start with no spin. r²SCAN was also searched again with its final run's settings, from parallel and mixed moments, and the lowest settled state is taken if it's over 3 meV lower, in that method alone and with no further relaxation.", "tests": "Our sums gave free electrons' exact conductance within 1% in one, two and three dimensions, but they can miscount at a node or a small gap, usually upwards, unless the mesh there is very fine. Several metals' bulk conductances are within about 1% of those that a second code, our DFT code, gave by another method, and CoSi's and CuAl2's within 3%. A finer mesh moved most tested bulks' by at most about 1%. In six wires, of Cu, Ru, Mo, NiAl, CoSi and NbAs, a cutoff of 600 eV, 5 Å more vacuum or denser k-points in the self-consistent run moved r²SCAN's conductance by at most 1.3%, its excess energy by 0.2% and its work function by 0.09 eV (2%). Two other settings matter more. ", "lab_check": "The conductance hasn't been checked against measurements. The work functions missed our check, on 24 clean faces of ten elements, in films of 1.5 nm or more, against Derry, Kern and Worth's recommended values (as arXiv:1902.07811 quotes them). On average r²SCAN's were 0.28 eV (5.9%) off, PBEsol's 0.20 eV (4.2%) and RPBE's 0.41 eV (8.7%), mostly too low, where our mark was 5%. Their changes between faces were 38 to 43% off, against a mark of 35%, though about 89% had the right sign.", "doubts": ["Some of these results are doubtful; see the notes after them."], "results": {"r²SCAN": {"ballistic_conductance_along": {"[111]": {"in_quanta_of_2e2_over_h": 5.83, "per_area_of_the_cross_section_per_fOhm_m2": 0.977, "the_bulk's_per_fOhm_m2": 0.865, "over_the_bulk's": 1.13, "quanta_with_the_chemical_potential_shifted_by_eV": {"-0.2": 5.82, "-0.1": 5.96, "+0.1": 4.53, "+0.2": 4.0}, "conductivity_over_the_bulk's_if_all_states_had_one_lifetime": 0.8}}, "density_of_states_at_the_chemical_potential_per_eV_and_atom_of_the_conductor": 0.326, "the_bulk's_density_of_states": 0.258, "work_function_eV": 4.22, "excess_energy_eV_per_atom": 0.649, "excess_energy_per_nominal_surface_J_m2": 1.15}, "PBEsol": {"lengths_scaled_by": 0.9872, "ballistic_conductance_along": {"[111]": {"in_quanta_of_2e2_over_h": 5.88, "per_area_of_the_cross_section_per_fOhm_m2": 1.01, "the_bulk's_per_fOhm_m2": 0.881, "over_the_bulk's": 1.15, "quanta_with_the_chemical_potential_shifted_by_eV": {"-0.2": 5.85, "-0.1": 5.97, "+0.1": 4.76, "+0.2": 4.02}, "conductivity_over_the_bulk's_if_all_states_had_one_lifetime": 0.833}}, "density_of_states_at_the_chemical_potential_per_eV_and_atom_of_the_conductor": 0.328, "the_bulk's_density_of_states": 0.262, "work_function_eV": 4.37, "excess_energy_eV_per_atom": 0.691, "excess_energy_per_nominal_surface_J_m2": 1.26}, "RPBE": {"lengths_scaled_by": 1.0253, "ballistic_conductance_along": {"[111]": {"in_quanta_of_2e2_over_h": 5.46, "per_area_of_the_cross_section_per_fOhm_m2": 0.871, "the_bulk's_per_fOhm_m2": 0.826, "over_the_bulk's": 1.05, "quanta_with_the_chemical_potential_shifted_by_eV": {"-0.2": 5.3, "-0.1": 5.92, "+0.1": 4.12, "+0.2": 3.99}, "conductivity_over_the_bulk's_if_all_states_had_one_lifetime": 0.687}}, "density_of_states_at_the_chemical_potential_per_eV_and_atom_of_the_conductor": 0.372, "the_bulk's_density_of_states": 0.284, "work_function_eV": 4.08, "excess_energy_eV_per_atom": 0.418, "excess_energy_per_nominal_surface_J_m2": 0.71}, "PBEsol+SOC": {"lengths_scaled_by": 0.9872, "ballistic_conductance_along": {"[111]": {"in_quanta_of_2e2_over_h": 5.59, "per_area_of_the_cross_section_per_fOhm_m2": 0.961, "the_bulk's_per_fOhm_m2": 0.88, "over_the_bulk's": 1.09, "quanta_with_the_chemical_potential_shifted_by_eV": {"-0.2": 5.81, "-0.1": 5.95, "+0.1": 4.6, "+0.2": 4.01}, "conductivity_over_the_bulk's_if_all_states_had_one_lifetime": 0.785}}, "density_of_states_at_the_chemical_potential_per_eV_and_atom_of_the_conductor": 0.328, "the_bulk's_density_of_states": 0.263}}, "agreement_on_the_conductance_per_area": {"[111]": {"range_across_methods_as_percent_of_their_mean": 15, "it_is": "above the bulk's in every method"}}, "inside_the_wire": {"about": "In r²SCAN. The shares of the conductance along [111] weigh each state by its projections on the atoms' spheres, which favour d orbitals.", "a_bond_joins_atoms_of_the_ideal_cut_within_A": 3.48, "percent_of_the_bulk's_bonds_lost": 37, "mean_change_in_a_bond's_length_percent": -1.7, "widest_distance_across_between_nuclei_A": 6.3, "percent_of_atoms_that_lost_a_bond": 95, "percent_of_the_conductance_on_those": 94}, "structure_in_r²SCAN": {"repeat_A": [[7.1102, 0.0, 0.0]], "currents'_directions": {"[111]": [1.0, 0.0, 0.0]}, "atoms_A": [["Ag", 0.0, 4.425, 7.664], ["Ag", 4.712, 5.313, 9.202], ["Ag", 2.398, 3.537, 6.126], ["Ag", 2.398, 6.201, 7.664], ["Ag", 4.712, 2.649, 7.664], ["Ag", 4.712, 5.313, 6.126], ["Ag", 2.398, 3.537, 9.203], ["Ag", 0.0, 6.876, 9.079], ["Ag", 0.0, 1.974, 6.249], ["Ag", 0.0, 4.425, 4.834], ["Ag", 0.0, 4.425, 10.495], ["Ag", 0.0, 6.876, 6.249], ["Ag", 0.0, 1.974, 9.08], ["Ag", 4.801, 2.841, 4.921], ["Ag", 2.309, 6.009, 10.408], ["Ag", 4.801, 7.593, 7.664], ["Ag", 2.309, 1.257, 7.664], ["Ag", 2.309, 6.009, 4.921], ["Ag", 4.801, 2.841, 10.408]]}, "notes_on_the_results": {"doubts": ["In r²SCAN and PBEsol the chemical potential is over 0.05 eV from the self-consistent run's Fermi level, so that run's k-points or smearing may be too coarse, and the work function may be as far off."]}, "run_times": ["r²SCAN relaxation of a bulk crystal, in VASP (1 atoms): 16 s on 16 vCPUs (Intel Xeon).", "r²SCAN bands of a bulk crystal, in VASP (1 atoms): 154 s on 16 vCPUs (AMD EPYC).", "PBEsol relaxation of a bulk crystal, in VASP, 2 runs (1 atoms): 5 to 8 s each on 16 vCPUs (Intel Xeon).", "PBEsol bands of a bulk crystal, in VASP (1 atoms): 69 s on 16 vCPUs (AMD EPYC).", "RPBE relaxation of a bulk crystal, in VASP, 2 runs (1 atoms): 6 to 12 s each on 16 vCPUs (Intel Xeon).", "RPBE bands of a bulk crystal, in VASP (1 atoms): 113 s on 16 vCPUs (Intel Xeon).", "PBEsol bands with spin–orbit coupling of a bulk crystal, in VASP (1 atoms): 325 s on 16 vCPUs (Intel Xeon).", "PBEsol relaxation of a wire, in VASP, 2 runs (19 atoms): 171 to 225 s each on 32 vCPUs (AMD EPYC, Intel Xeon).", "r²SCAN relaxation of a wire, in VASP (19 atoms): 195 s on 32 vCPUs (AMD EPYC).", "r²SCAN single point of a wire, in VASP, 4 runs (19 atoms): 231 to 820 s each on 32 vCPUs (AMD EPYC, Intel Xeon).", "r²SCAN bands of a wire, in VASP (19 atoms): 884 s on 32 vCPUs (Intel Xeon).", "r²SCAN single point of a bulk crystal, in VASP (1 atoms): 55 s on 16 vCPUs (Intel Xeon).", "PBEsol bands of a wire, in VASP (19 atoms): 407 s on 32 vCPUs (AMD EPYC).", "PBEsol single point of a bulk crystal, in VASP (1 atoms): 23 s on 16 vCPUs (Intel Xeon).", "RPBE bands of a wire, in VASP (19 atoms): 660 s on 32 vCPUs (Intel Xeon).", "RPBE single point of a bulk crystal, in VASP (1 atoms): 54 s on 16 vCPUs (AMD EPYC).", "PBEsol bands with spin–orbit coupling of a wire, in VASP (19 atoms): 1,830 s on 32 vCPUs (AMD EPYC)."]}